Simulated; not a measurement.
{"formula": "NiAl", "space_group": "Pm-3m", "property": "a first look at the mean thermal expansion and, from orthorhombic up, each axis's", "method": {"name": "quasi-harmonic phonons in a learned potential, starting from the crystal as relaxed in r²SCAN", "program": "the learned potential PET-OMAD", "settings": {"potential": "PET-OMAD"}, "run_in": "PET-OMAD", "by_quantity": ["bulk modulus: PET-OMAD, Reuss's bound at 300 K, on a structure that the potential relaxed and DFT didn't", "Grüneisen parameter, linear thermal expansion: PET-OMAD, quasi-harmonic to first order, on a structure that the potential relaxed and DFT didn't, at 300 K", "heat capacity: PET-OMAD, quasi-harmonic to first order, at constant pressure, on a structure that the potential relaxed and DFT didn't, at 300 K", "mean linear thermal expansion: PET-OMAD, quasi-harmonic to first order, on a structure that the potential relaxed and DFT didn't"], "in_general": "The potential, not DFT, relaxes the crystal, whose phonons are calculated with it pulled and pushed. Grüneisen's relation gives the expansion, at the volume of 0 K. A potential's phonons can change erratically with strain. Which axis expands most is often wrong. The potential gives the forces and stresses. Our own scripts relax the crystal and take its compliance and force constants by finite differences, phonopy interpolates those, and the scripts sum over the modes.", "caveats": ["This first-order formula was chosen here over the full quasi-harmonic one because it matched measured expansions better, and this crystal may have been among those compared."]}, "structure": {"cell": {"a": 2.863}, "sites": [["Ni", "1a", 0, 0, 0], ["Al", "1b", 0.5, 0.5, 0.5]], "relaxed_in": "r²SCAN", "starting_structure": "a measured one from the Crystallography Open Database"}, "values": {"mean_linear_thermal_expansion_at_300_K_by_a_learned_potential_in_10⁻⁶/K": 14.5, "mean_linear_thermal_expansion_from_300_to_1000_K_by_a_learned_potential_in_10⁻⁶/K": 15.5, "mean_Grüneisen_parameter_at_300_K_by_a_learned_potential": 2.09, "thermal_pressure_coefficient_at_300_K_by_a_learned_potential_in_MPa/K": 6.59, "Reuss_bulk_modulus_at_300_K_by_a_learned_potential_in_GPa": "146.8 (and 156.1 at 0 K without vibrations)", "heat_capacity_at_constant_pressure_at_300_K_by_a_learned_potential_in_J/(K·mol_of_atoms)": 23.0, "thermal_expansion_along_a_at_300_K_by_a_learned_potential_in_10⁻⁶/K": 14.5, "thermal_expansion_along_b_at_300_K_by_a_learned_potential_in_10⁻⁶/K": 14.5, "thermal_expansion_along_c_at_300_K_by_a_learned_potential_in_10⁻⁶/K": 14.5}, "notes_on_the_results": {"notes": ["Thermal expansion, quasi-harmonic to first order, in the learned potential PET-OMAD, which learned PBEsol. The potential itself relaxed the crystal, to 11.74 Å³ per atom, and every value here is for that structure, which DFT didn't relax. The phonons are on a dense mesh, with the crystal pulled and pushed a little. It leaves out electrons, spins, defects, melting and other changes of phase, and any anharmonicity beyond the modes' shift with strain.", "At 300 K the mean linear coefficient is 14.5 × 10⁻⁶/K. The mean coefficient is 8.1 at 100 K, 12.9 at 200 K, 15.1 at 400 K, 15.4 at 500 K, 15.7 at 700 K and 15.9 at 1000 K, and averages 15.5 from 300 to 1000 K. The modes and the stiffness are kept as at 0 K, so a real crystal's coefficient usually rises further when hot.", "At 300 K the coefficient is the mean Grüneisen parameter, 2.09, times the heat capacity, 3.15 J/(K cm³), over three times the bulk modulus, 151.7 GPa by Reuss's bound, all at the volume that zero-point motion gives at 0 K. The first two multiply to the thermal pressure coefficient, by which the pressure rises at fixed volume: 6.59 MPa/K.", "The lower half of the modes, at 138 cm⁻¹ on average and with 90% of their kinetic energy on Ni, have a Grüneisen parameter of 2.25, and add 8.3 × 10⁻⁶/K to the mean coefficient. For the upper half (309 cm⁻¹, 90% on Al) those are 1.91 and 6.1.", "Zero-point motion changes the static crystal's volume by +0.74%, and warming to 300 K by a further +0.84%. That takes the bulk modulus from the static crystal's 156.1 GPa to 146.8. The heat capacity at 300 K is 22.4 J/(K·mol of atoms) at constant volume, and 23.0 at constant pressure."]}, "run_times": {"this_calculation": ["The learned potential PET-OMAD, relaxation (2 atoms): 11 s on 4 vCPUs (Intel Xeon).", "The learned potential PET-OMAD, relaxation, and quasi-harmonic phonons in supercells (2-atom unit cell): 24 s on 4 vCPUs (Intel Xeon).", "Together these used 2.3 vCPU-minutes."]}}